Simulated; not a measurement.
{"formula": "C12H14CdN4O6", "space_group": "P-1", "property": "orbital make-up of the electronic states", "method": {"name": "r²SCAN+rVV10, with Löwdin's projections of the states", "program": "our DFT code", "known_error": "In our tests on 61 crystals, our DFT code and VASP agreed within 0.05 eV on a centre and 1 point on a share nine times in ten, but another choice of orbitals often changes a share by 10 to 60% of itself, and typically moves a centre by 0.1 eV, or by 0.3 for an early metal's d and 0.7 for a metal's p."}, "notes": ["Our DFT code projects the states on free atoms' orbitals, made orthogonal by Löwdin's method, and our own script averages over energy, so counts and shares are approximate.", "A shell's centre is the mean energy of the middle 80% of its filled states, over all its element's atoms, and its marks are the means around their 10% and 90% points. Its count includes its share of the bonds, so a formally empty shell has one too.", "What a shell has below the lowest energy that is counted, as in the 2s bands of N, O and F, is left out, so its count can be short.", "In our tests against measurement (in arXiv:1505.05245 and arXiv:2007.11150), r²SCAN put the d states of Zn and Cd 1.6 to 3.2 eV too high.", "Energies are from the valence-band top, and states are counted down to −12 eV, or −17 for Cd 4d. A shell may have gaps between its marks, so its centre is a mean and needn't be a level. Weight in a distant band can pull a mark far out, and the centre too.", "The shares of the highest filled and the lowest empty state are means over any states that are degenerate with them. Those within 0.3 eV can differ, since a flatter band nearby can outweigh that state.", "The rest of the states lies in shells that aren't named, such as most elements' outer s, or in no orbital, as between the atoms. Most metals' empty p shells aren't projected on, so their neighbours' counts and shares take in part of that weight.", "The remaining notes are on the crystal's structure and ground state.", "In a crystal of molecules, the gap in r²SCAN+rVV10 was typically 35 to 45% narrower than by G₀W₀ in our tests."], "values": {"filled_shells": {"Cd 4d": {"electrons_per_atom": 10.0, "centre_eV": -5.87, "lower_mark_eV": -6.9, "upper_mark_eV": -3.8}, "C 2p": {"electrons_per_atom": 2.6, "centre_eV": -5.08, "lower_mark_eV": -9.6, "upper_mark_eV": -1.1}, "O 2p": {"electrons_per_atom": 4.9, "centre_eV": -2.94, "lower_mark_eV": -7.0, "upper_mark_eV": -0.4}, "N 2p": {"electrons_per_atom": 3.5, "centre_eV": -4.13, "lower_mark_eV": -9.4, "upper_mark_eV": -0.8}, "H 1s": {"electrons_per_atom": 0.6, "centre_eV": -5.43, "lower_mark_eV": -9.7, "upper_mark_eV": -2.8}}, "shares_within_0.3_eV_of_the_valence_band_top_percent": {"O 2p": 64, "N 2p": 15, "C 2p": 10, "Cd 4d": 4, "H 1s": 2, "the rest": 6}, "shares_within_0.3_eV_of_the_conduction_band_bottom_percent": {"N 2p": 49, "C 2p": 40, "O 2p": 5, "H 1s": 2, "the rest": 4}, "shares_of_the_highest_filled_state_percent": {"O 2p": 51, "N 2p": 22, "C 2p": 14, "Cd 4d": 3, "H 1s": 2, "the rest": 8}, "shares_of_the_lowest_empty_state_percent": {"N 2p": 47, "C 2p": 40, "O 2p": 7, "H 1s": 2, "the rest": 4}}, "structure": {"cell": {"a": 7.248, "b": 7.395, "c": 13.534, "alpha": 84.59, "beta": 81.69, "gamma": 79.76}, "sites": [["Cd", "2i", 0.1106, 0.1561, 0.2435], ["C", "2i", 0.0876, 0.2686, 0.5751], ["C", "2i", 0.153, 0.7351, 0.559], ["C", "2i", 0.143, 0.8435, 0.1041], ["C", "2i", 0.1461, 0.1859, 0.4844], ["C", "2i", 0.2119, 0.6522, 0.4691], ["C", "2i", 0.2127, -0.0071, 0.0322], ["C", "2i", 0.2231, 0.2661, 0.6478], ["C", "2i", 0.2688, 0.2893, 0.0044], ["C", "2i", 0.285, 0.7418, 0.635], ["C", "2i", 0.2886, 0.9607, 0.9341], ["C", "2i", 0.351, 0.2559, 0.906], ["C", "2i", 0.43, 0.4024, 0.8388], ["O", "2i", 0.1016, 0.8755, 0.1952], ["O", "2i", 0.1454, 0.456, 0.2301], ["O", "2i", 0.1334, 0.696, 0.0683], ["O", "2i", 0.2112, 0.7899, 0.7212], ["O", "2i", 0.4044, 0.0613, 0.29], ["O", "2i", 0.4584, 0.703, 0.6071], ["N", "2i", 0.028, 0.188, 0.4181], ["N", "2i", 0.0914, 0.6471, 0.4039], ["N", "2i", 0.2051, 0.1583, 0.0666], ["N", "2i", 0.3609, 0.0897, 0.8725], ["H", "2i", 0.1247, 0.5468, 0.1727], ["H", "2i", 0.1384, 0.527, 0.2892], ["H", "2i", 0.2126, 0.1491, 0.7029], ["H", "2i", 0.1885, 0.3899, 0.6889], ["H", "2i", 0.2563, 0.4246, 0.0317], ["H", "2i", 0.2919, 0.1227, 0.4647], ["H", "2i", 0.3166, 0.51, 0.8159], ["H", "2i", 0.2936, 0.8281, 0.9048], ["H", "2i", 0.3561, 0.5823, 0.4511], ["H", "2i", 0.368, 0.2515, 0.6101], ["H", "2i", 0.4579, 0.1592, 0.315], ["H", "2i", 0.519, 0.4696, 0.8771], ["H", "2i", 0.5145, 0.3459, 0.772], ["H", "2i", 0.4991, 0.0037, 0.2372]], "relaxed_in": "r²SCAN+rVV10", "starting_structure": "a measured one from the Crystallography Open Database"}, "ground_state": {"method": "r²SCAN+rVV10", "program": "our DFT code", "energy_above_hull_meV_per_atom": 175, "magnetic_order": "none"}, "notes_on_the_results": {"notes": ["The remaining notes are on the crystal's structure and ground state.", "Its volume ends 7% smaller than in the measured structure from which it began. The calculation leaves out thermal and zero-point expansion."]}, "run_times": {"this_property": ["Our DFT code, r²SCAN+rVV10 single point with density of states (74 atoms, 48 k-points, 320-point k-mesh for the density of states): 3.9 min on 16 vCPUs (Intel Xeon)."]}}